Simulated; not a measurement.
{"formula": "C10H8N2Se", "space_group": "P-1", "property": "Bader charges", "method": {"name": "r²SCAN+rVV10, with Bader's analysis of the density", "program": "our DFT code", "known_error": "In our tests on over 100 crystals, our DFT code's and VASP's mean charges of an element differed by 0.01 e in the median, and by about 0.3 e at most, in perchlorates, where our DFT code's match a calculation with all the electrons."}, "notes": ["Sites are numbered by element in the order of the structure's list, and are given only where an element's atoms differ by 0.05 e or more.", "A Bader charge is not an oxidation state: in a salt it's usually smaller, and in an alloy it also counts how the atoms share the space.", "Our own script averages the atoms' charges, and gives any maximum of the density on a bond between two like atoms of a non-metal or metalloid to those atoms.", "The remaining notes are on the crystal's structure and ground state.", "In a crystal of molecules, the gap in r²SCAN+rVV10 was typically 35 to 45% narrower than by G₀W₀ in our tests."], "values": {"mean_charges_e": {"C": 0.16, "H": 0.08, "N": -1.29, "Se": 0.32}, "charges_of_unlike_sites_e": {"C1": -0.03, "C2": 0.56, "C3": 0.55, "C4": -0.02, "C5": 0.54, "C6": -0.26, "C7": -0.02, "C8": -0.27, "C9": 0.55, "C10": -0.03, "H1": 0.06, "H2": 0.07, "H3": 0.11, "H4": 0.07, "H5": 0.08, "H6": 0.09, "H7": 0.08, "H8": 0.11}, "mean_basin_volumes_Å3": {"C": 10.5, "H": 6.1, "N": 16.0, "Se": 29.0}}, "structure": {"cell": {"a": 5.673, "b": 8.11, "c": 10.404, "alpha": 105.91, "beta": 105.82, "gamma": 98.24}, "sites": [["C", "2i", 0.0094, 0.4107, 0.2378], ["C", "2i", 0.052, 0.7486, 0.5705], ["C", "2i", 0.1174, 0.9143, 0.2034], ["C", "2i", 0.1862, 0.8568, 0.0835], ["C", "2i", 0.2061, 0.42, 0.3556], ["C", "2i", 0.2292, 0.6868, 0.7834], ["C", "2i", 0.2616, 0.7666, 0.6851], ["C", "2i", 0.3912, 0.7793, 0.093], ["C", "2i", 0.4349, 0.8281, 0.3367], ["C", "2i", 0.4815, 0.2355, 0.7771], ["H", "2i", 0.0417, 0.0242, 0.8014], ["H", "2i", 0.0433, 0.4779, 0.1654], ["H", "2i", 0.0721, 0.8126, 0.4935], ["H", "2i", 0.0814, 0.8729, 0.9858], ["H", "2i", 0.3207, 0.2947, 0.7627], ["H", "2i", 0.395, 0.4955, 0.3762], ["H", "2i", 0.4442, 0.8423, 0.6969], ["H", "2i", 0.4664, 0.1817, 0.5614], ["N", "2i", 0.1786, 0.342, 0.4502], ["N", "2i", 0.237, 0.9014, 0.3287], ["Se", "2i", 0.4834, 0.2951, 0.0606]], "relaxed_in": "r²SCAN+rVV10", "starting_structure": "a measured one from the Crystallography Open Database"}, "ground_state": {"method": "r²SCAN+rVV10", "program": "our DFT code", "energy_above_hull_meV_per_atom": 255, "magnetic_order": "none"}, "run_times": {"this_property": ["Our DFT code, r²SCAN+rVV10 single point with Bader charges (42 atoms, 96 k-points): 25 s on 16 vCPUs (AMD EPYC)."]}}